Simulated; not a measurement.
{"material": "amorphous Si₆₉Zr₂₄B₇ oxynitride with 30% N", "nominal_atomic_percent": {"B": 2.58, "N": 18.92, "O": 44.16, "Si": 25.47, "Zr": 8.86}, "how_its_cells_were_made": "The learned potential PET-MAD-S 1.6 cooled 6 melts of about 100 atoms (starting temperature 4100 to 4400 K) at 110 to 120 K/ps, with its pressure corrected to DFT's, to 45% of their starting temperature, and then to 300 K in a few ps. VASP, in r²SCAN+rVV10 without spin, then relaxed each glass's atoms and volume at 0 K. Springs kept the hot anions from pairing. So fast a quench leaves more disorder than a real glass has, and the composition may really crystallise or unmix.", "caution": "Some of these results are doubtful; see the notes after them.", "cells": 6, "density": {"method": "The volume that VASP's r²SCAN+rVV10 gave after the learned potential's quench.", "known_error": "It was 4% from the measured density (root mean square) in 45 oxide glasses and dense films.", "g_per_cm3": 3.18}, "thermal_conductivity": {"method": "Calculated by the harmonic theory of Allen and Feldman, in r²SCAN+rVV10 without spin, by our plane-wave PAW DFT code. That relaxed each cell's atoms again at its volume, to 0.003 eV/Å, and found its force constants by perturbation theory, at 500 eV and Γ. They were interpolated to 4×4×4 wavevectors, with the long-ranged forces of the Born charges. A mode's diffusivity sums its couplings to the others by the heat flux, and we gave that sum's delta function a Gaussian's standard deviation of 1.5 meV, which is four spacings of the lower half of the modes. The modes have Bose–Einstein statistics, and the structure is frozen at every temperature. Anharmonicity, the long free paths of sound waves, any electrons' heat and a film's interfaces are left out.", "known_error": "It usually reads low, and it failed its check on films. For about 55 bulk oxide glasses at room temperature, it gave a median 0.8 of the measured value, and 0.65 to 1.1 for eight in ten. About a quarter of those were measured as diffusivities, which we multiplied by our own heat capacities. For 19 oxide and nitride films the median was 0.8 too, but that range was 0.5 to 1.6, and it predicted the changes between one laboratory's films no better than assuming none. In–Zn and In–Ga–Zn oxides read 0.45 to 0.75, and no oxide of Hf or Zr could be checked. Other temperatures are nearly unchecked, and the cold values can be much lower still, as Si₃N₄'s was at 100 K.", "numerical_tests": "In tests on three to fourteen oxide cells each, other k-points, a higher cutoff or HSE06 moved the value at 300 K by under 2%. Twice the atoms moved Al₂O₃'s by 2%, and SiO₂'s by −1 ± 8%. VASP's force constants, with our own sum, agreed within 3% in two cells.", "at_300_k_w_per_m_k": 0.798, "its_standard_error_over_the_cells": 0.01, "by_cell_at_300_k_w_per_m_k": {"1": 0.84, "2": 0.8, "3": 0.822, "4": 0.763, "5": 0.797, "6": 0.765}, "thermal_diffusivity_at_300_k_mm2_per_s": 0.414, "by_temperature_w_per_m_k": {"100 K": 0.38, "150 K": 0.536, "200 K": 0.649, "250 K": 0.733, "300 K": 0.798, "400 K": 0.888, "500 K": 0.944, "600 K": 0.981}}, "minimum_thermal_conductivity": {"method": "Cahill and Pohl's formula, for comparison, with the speeds of sound from Voigt's averages of VASP's r²SCAN+rVV10 elastic constants. For those a learned potential proposed how the ions follow a strain.", "known_error": "For about 75 oxides and nitrides, the value at 300 K was a median 1.0 times the measured one, and 0.7 to 1.6 for eight in ten. Such cells' Young's moduli average about a fifth under the measured ones, so the speeds are probably a tenth low.", "longitudinal_and_transverse_speeds_km_per_s": [6.37, 3.55], "at_300_k_w_per_m_k": 1.1, "at_high_temperature_w_per_m_k": 1.3}, "thermodynamics": {"method": "Our harmonic sums over the same r²SCAN+rVV10 modes of our DFT code, at constant volume.", "known_error": "They weren't checked against measurements. They leave out anharmonicity, expansion, the glass transition and the configurational entropy.", "heat_capacity_j_per_g_k": {"100 K": 0.208, "150 K": 0.333, "200 K": 0.441, "250 K": 0.531, "300 K": 0.606, "400 K": 0.717, "500 K": 0.79, "600 K": 0.84}, "vibrational_entropy_at_300_k_j_per_k_and_mole_of_atoms": 14.1, "zero_point_energy_mev_per_atom": 99.3}, "vibrations": {"method": "Our sums over the same harmonic r²SCAN+rVV10 modes and Allen–Feldman diffusivities of our DFT code, with the cells pooled. A participation ratio is 1 where all atoms share a mode's energy equally.", "known_error": "They weren't checked against measurements. In four cells of various glasses, VASP's wavenumbers agreed within about 5 cm⁻¹ (root mean square). So small a cell describes the lowest band poorly, and overstates a localised mode's participation ratio.", "columns": ["per cent of the modes", "their mean diffusivity in mm²/s", "per cent of the conductivity at 300 K", "their mean participation ratio at Γ", "per cent of the infrared intensity at Γ, by the Born charges of every cell"], "by_wavenumber_per_cm": {"0 to 100": [4.8, 0.869, 16.5, 0.26, 0.2], "100 to 200": [12.3, 0.576, 26.8, 0.37, 1.3], "200 to 300": [13.1, 0.441, 20.3, 0.42, 3.1], "300 to 400": [12.6, 0.359, 14.2, 0.44, 5.4], "400 to 500": [10.9, 0.3, 8.9, 0.4, 7.8], "500 to 600": [8.2, 0.261, 4.9, 0.34, 7.3], "600 to 700": [7.1, 0.198, 2.6, 0.25, 6.7], "700 to 800": [6.5, 0.196, 1.9, 0.25, 9.2], "800 to 900": [6.3, 0.185, 1.4, 0.19, 15.2], "900 to 1000": [6.4, 0.198, 1.1, 0.16, 16.7], "1000 to 1100": [6.3, 0.24, 1.0, 0.17, 14.7], "1100 to 1200": [3.6, 0.218, 0.4, 0.1, 6.1], "1200 to 1300": [0.9, 0.097, 0.0, 0.04, 1.8], "1300 to 1400": [0.7, 0.106, 0.0, 0.03, 2.7], "1400 to 1500": [0.2, 0.056, 0.0, 0.02, 1.0], "1800 to 1900": [0.1, 0.055, 0.0, 0.02, 0.6], "1900 to 2000": [0.1, 0.017, 0.0, 0.02, 0.3]}}, "dielectric_response": {"method": "Perturbation theory in r²SCAN+rVV10 by our DFT code, on a shifted 2×2×2 mesh, with the ions' part from the harmonic modes at Γ. One soft mode can dominate that part in a cell, so these are medians over every cell.", "known_error": "These weren't themselves checked against measurements. In 356 oxide cells both constants were a median 2% above those of a method in VASP, whose static constant erred by about 25% against measured oxides. That one was 1.6 to 1.8 times too high for five of nine films with much La or Zr, and only 0.4 to 0.6 of the four highest measured constants, those of Nb₂O₅, SrTa₂O₆, LaLuO₃ and a bismuth borate.", "electronic_dielectric_constant": 3.27, "static_dielectric_constant": 8.11, "mean_born_charges_e": {"B": 2.17, "N": -2.33, "O": -1.95, "Si": 3.35, "Zr": 4.45}}, "notes_on_the_results": {"caution": ["In these cells, as last relaxed in r²SCAN+rVV10 by our DFT code, boron has only two neighbours within 2 Å at 2 of 16 sites. The learned potential's fast quench often leaves such atoms, which a real glass needn't have. In r²SCAN+rVV10, cells with them typically have a harmonic mode at 1,800 to 2,100 cm⁻¹, which cells without them lack."]}, "run_times": ["r²SCAN+rVV10 relaxation, perturbation theory with a field and Allen–Feldman sums in our DFT code, 6 runs (98 to 103 atoms): 314 to 439 s each on 16 vCPUs (AMD EPYC)."]}